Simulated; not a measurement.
{"subject": "A step of wet etching: the Si–O bond of Si(OH)F₂–OH, attacked in water by H₃PO₄, with 3 further water molecules", "context": "The molecule can be a dissolved product of etching. The etchant is met in hot phosphoric acid. Clusters and etchants are crossed systematically, so this needn't be a workable etch, and one step's rate isn't a film's etch rate.", "cluster_smiles": "O[Si:1](F)(F)[OH:2]", "etchant_smiles": "[OH:3]P(O)(O)=O", "numbered_atoms": "1 is the centre, 2 leaves it, and 3 or an atom like it attacks. Protons on N, O, S and halogens are free to move, so the names are of the starting forms.", "total_charge": 0, "method": {"search": "A learned potential (OrbMol-v2), with a correction for the solvent that we fitted to DFT, searched at random for the complexes, intermediates and saddles, with protons passing directly or by way of the other molecules. It kept only paths on which the named etchant breaks the named bond, though a water may bind the centre too, and which leave the cluster's other bonds whole. So an attack by another of the molecules, on another bond or on a capping group may be faster. Most of that search ran on a quicker network that we taught to copy the potential, which then refined the lowest. All structures are closed shells, so no path by way of radicals, or of the solid's own electrons and holes, was searched.", "structures_and_vibrations": "B3LYP-D4 in PySCF, in a C-PCM continuum of water with SMD's radii (but at least 2 Å for metals), then converged the lowest candidates, followed each saddle downhill to both its ends by relaxations in short steps, and gave the vibrations, by differences of its forces. Its basis is def2-SVP on H to F, and def2-TZVP on heavier atoms without the main groups' f functions, with diffuse functions on N, chalcogens and halogens. Every structure, vibration and energy here is from DFT or beyond. ", "energies": "Final energies are single points by PySCF, in the def2-TZVPD basis with density fitting, in SMD's continuum of water at 25 °C, with SMD18's radii for Br and I and at least 2 Å for each metal. Elements past Kr have def2's scalar-relativistic core potentials, and there is no other relativity, no spin–orbit coupling and no counterpoise correction. The second continuum is C-PCM, with 1.2 times the van der Waals radii (1.32 Å for H, and at least 2.4 Å for metals) and no surface tensions. The values in a vacuum are on the same structures. There most ions with two or more negative charges don't bind their last electrons, which only the basis holds in. CCSD(T) is a composite estimate of its basis limit in a vacuum, with ωB97M-V's solvation energy added: Hartree–Fock in quadruple zeta, MP2's correlation extrapolated from triple and quadruple zeta (both by PySCF), and Psi4's DLPNO-CCSD(T) less its local MP2 in triple zeta, with its normal cut-offs, but for a tight one on pairs and looser ones on triples. The bases are jun-cc-pV(n+d)Z for H, B to F and Al to Cl, cc-pwCVnZ for the d block, and aug-cc-pwCVnZ less its highest diffuse shell for the heavier p block, with core potentials from Cu on. The d block's outer cores and the heavier p block's d shells are correlated, and other cores are frozen. On 14 small reactions of ours, the local approximation was 0.014 eV (0.6% of their mean size) from canonical CCSD(T) on average, and at most 0.04 eV (3%), and bound every complex a little too weakly.", "charges_and_bond_orders": "Charges, Wiberg's bond orders (both in intrinsic atomic orbitals) and frontier levels are ωB97M-V's in SMD. Atoms are numbered by their lines in that point's own structure, and angles are in degrees.", "free_energies": "A free energy adds to each method's energy the zero-point and thermal terms of a rigid rotor and harmonic oscillator, with Grimme's free-rotor entropy for soft modes, at 1 mol/L. Each state is the lowest arrangement that was found for it, with no symmetry number or entropy of conformers, so values are for one bond. Changes of conformer and of hydrogen bonds, the moves of protons away from an intermediate's centre or within the reactants' and products' complexes, and a metal's uptake of water are all taken to be fast.", "barriers_and_rates": "The barrier is the largest rise in free energy along the path, from the separate reactants, their complex, or any intermediate that is reached before that rise's top. B3LYP-D4, with estimated thermal terms, judges which minima off the path are so reached. But where such a minimum seemed deep enough to raise the barrier, and its way in lay within about 30 kJ/mol of that top, ωB97M-V at 25 °C settles it for all methods. Every method's barrier is along the path that is lowest by ωB97M-V, which needn't be its own lowest. Rates are Eyring's, with no tunnelling or recrossing. The continuum is that of pure water at 25 °C at every temperature, which is a rough stand-in for a hot or concentrated bath, and its own entropy is counted in the energy. Bringing molecules together costs a gas's entropy here, so a barrier from the separate reactants probably grows too fast with temperature, by roughly 15 kJ/mol in 100 K, and these rates give no reliable activation energy."}, "known_errors": "These calculations missed their check against measurements, in every method. On 31 measured rates of molecules in water, ωB97M-V's barriers are 13 kJ/mol (17%) off on average, which is over a hundredfold in rate. It orders 49 of 53 clearly different pairs of molecules' rates rightly, but its differences are about as far off as the measured ones are large. Against 19 etch rates of Si, Ge and their compounds, each taken as one site's barrier, it's 27 kJ/mol (30%) off, and orders only 16 of 21 clear pairs rightly, so it doesn't predict selectivities. Its 22 activation energies are 30 kJ/mol (51%) too low on average. No molecule tested an oxidation, fluoride's attack on Si, or any bond of Si or Ge but Si–O, and nothing tested HfO₂, ZrO₂, a low-k film or any III–V compound but AlN. For Si–O bonds, ωB97M-V's barriers are 13 kJ/mol (19%) too high on average for four methylsiloxanes with H₃O⁺ and OH⁻, but 30 (30%) too low against six etch rates of silica. In our own tests, three new searches in place of the one, with an earlier and less thorough way of following them up, moved 102 barriers by 4 kJ/mol (6%) on average, 13 of them by over 10, and by at most 26. Converging and vibrating the structures again in a triple-zeta basis on every atom moved 21 smaller cases' barriers by 1.2 kJ/mol (1.4%) on average, and by at most 4. The forces leave out the grid's response. Adding it, on a finer grid, moved 34 structures' free energies by 0.3 kJ/mol on average (0.4% of a typical barrier), and by at most 3.", "separate_reactants": {"about": "The zero of every level is the cluster alone at 1 mol/L, and the etchant together with its waters at 1 mol/L, each in the continuum.", "cluster": {"centre": "Si2", "centre's_charge": 2.09, "centre's_neighbours": [{"atoms": "Si2–O3", "group": "OH, which leaves", "length_ang": 1.606, "bond_order": 0.8, "charge": -0.91, "hydrogen_bonds_accepted": 0}, {"atoms": "Si2–O1", "group": "OH", "length_ang": 1.606, "bond_order": 0.8, "charge": -0.91, "hydrogen_bonds_accepted": 0, "angle_from_the_leaving_atom": 106}, {"atoms": "Si2–F4", "group": "F", "length_ang": 1.599, "bond_order": 0.64, "charge": -0.58, "hydrogen_bonds_accepted": 0, "angle_from_the_leaving_atom": 112}, {"atoms": "Si2–F5", "group": "F", "length_ang": 1.599, "bond_order": 0.64, "charge": -0.58, "hydrogen_bonds_accepted": 0, "angle_from_the_leaving_atom": 112}], "highest_filled_eV": -12.436, "lowest_empty_eV": 0.574}, "etchant_with_its_waters": {"molecules": "H₃PO₄ + 3 H₂O", "highest_filled_eV": -11.023, "imaginary_modes_counted_as_real_per_cm": ["14i"]}}, "mechanism": "associative: the centre takes a new group, and the bond breaks afterwards", "lowest_path_found": [{"point": "the reactants' complex", "molecules": "SiH₂O₂F₂ + H₃PO₄ + 3 H₂O", "free_energy_at_25_C_kJ_per_mol": {"ωB97M-V": 17.4, "PBE0-D3(BJ)": 10.0, "r²SCAN-D4": 6.7, "LC-ωPBE-D3(BJ)": 19.7, "ωB97M-V in C-PCM": 14.1}, "energy_without_thermal_terms_by_ωB97M-V_kJ_per_mol": -53.1, "centre": "Si2", "centre's_charge": 2.06, "centre's_neighbours": [{"atoms": "Si2–O5", "group": "OH, which leaves", "length_ang": 1.603, "bond_order": 0.82, "charge": -0.93, "hydrogen_bonds_accepted": 0}, {"atoms": "Si2–O1", "group": "OH", "length_ang": 1.612, "bond_order": 0.79, "charge": -0.92, "hydrogen_bonds_accepted": 1, "angle_from_the_leaving_atom": 116}, {"atoms": "Si2–F3", "group": "F", "length_ang": 1.602, "bond_order": 0.63, "charge": -0.58, "hydrogen_bonds_accepted": 0, "angle_from_the_leaving_atom": 112}, {"atoms": "Si2–F4", "group": "F", "length_ang": 1.6, "bond_order": 0.64, "charge": -0.58, "hydrogen_bonds_accepted": 0, "angle_from_the_leaving_atom": 107}]}, {"point": "saddle 1", "what": "Between the two ends of its descents, Si2–O10 forms.", "unstable_mode_per_cm": "138i", "that_mode_mostly_changes": ["Si2–O10"], "free_energy_at_25_C_kJ_per_mol": {"ωB97M-V": 33.5, "PBE0-D3(BJ)": 34.5, "r²SCAN-D4": 28.8, "LC-ωPBE-D3(BJ)": 38.4, "ωB97M-V in C-PCM": 27.6}, "energy_without_thermal_terms_by_ωB97M-V_kJ_per_mol": -37.3, "centre": "Si2", "centre's_charge": 2.01, "centre's_neighbours": [{"atoms": "Si2–O5", "group": "OH, which leaves", "length_ang": 1.614, "bond_order": 0.81, "charge": -0.92, "hydrogen_bonds_accepted": 0}, {"atoms": "Si2–O1", "group": "OH", "length_ang": 1.65, "bond_order": 0.71, "charge": -0.88, "hydrogen_bonds_accepted": 1, "angle_from_the_leaving_atom": 122}, {"atoms": "Si2–F3", "group": "F", "length_ang": 1.638, "bond_order": 0.58, "charge": -0.62, "hydrogen_bonds_accepted": 0, "angle_from_the_leaving_atom": 98}, {"atoms": "Si2–F4", "group": "F", "length_ang": 1.608, "bond_order": 0.62, "charge": -0.58, "hydrogen_bonds_accepted": 0, "angle_from_the_leaving_atom": 118}, {"atoms": "Si2–O10", "group": "O(P)", "length_ang": 2.262, "bond_order": 0.23, "charge": -0.99, "hydrogen_bonds_accepted": 1, "angle_from_the_leaving_atom": 86}]}, {"point": "intermediate 1", "what": "an adduct", "molecules": "SiH₅PO₆F₂ + 3 H₂O", "free_energy_at_25_C_kJ_per_mol": {"ωB97M-V": 21.0, "PBE0-D3(BJ)": 17.2, "r²SCAN-D4": 12.7, "LC-ωPBE-D3(BJ)": 19.9, "ωB97M-V in C-PCM": 16.3}, "energy_without_thermal_terms_by_ωB97M-V_kJ_per_mol": -52.1, "centre": "Si2", "centre's_charge": 1.98, "centre's_neighbours": [{"atoms": "Si2–O5", "group": "OH, which leaves", "length_ang": 1.67, "bond_order": 0.69, "charge": -0.88, "hydrogen_bonds_accepted": 1}, {"atoms": "Si2–O1", "group": "OH", "length_ang": 1.671, "bond_order": 0.69, "charge": -0.88, "hydrogen_bonds_accepted": 1, "angle_from_the_leaving_atom": 124}, {"atoms": "Si2–F3", "group": "F", "length_ang": 1.632, "bond_order": 0.59, "charge": -0.6, "hydrogen_bonds_accepted": 0, "angle_from_the_leaving_atom": 118}, {"atoms": "Si2–F4", "group": "F", "length_ang": 1.702, "bond_order": 0.52, "charge": -0.65, "hydrogen_bonds_accepted": 0, "angle_from_the_leaving_atom": 92}, {"atoms": "Si2–O10", "group": "O(P)", "length_ang": 1.801, "bond_order": 0.47, "charge": -0.97, "hydrogen_bonds_accepted": 0, "angle_from_the_leaving_atom": 90}]}, {"point": "saddle 2", "what": "Between the two ends of its descents, H18 moves from O12 to O1.", "unstable_mode_per_cm": "495i", "that_mode_mostly_changes": ["O12–H18", "O1–H18"], "free_energy_at_25_C_kJ_per_mol": {"ωB97M-V": 22.6, "PBE0-D3(BJ)": 17.4, "r²SCAN-D4": 11.8, "LC-ωPBE-D3(BJ)": 16.5, "ωB97M-V in C-PCM": 20.6}, "energy_without_thermal_terms_by_ωB97M-V_kJ_per_mol": -31.2, "note": "By ωB97M-V, with the thermal terms, it lies under a neighbouring minimum, and so is no barrier from that side.", "centre": "Si2", "centre's_charge": 1.99, "centre's_neighbours": [{"atoms": "Si2–O5", "group": "OH, which leaves", "length_ang": 1.67, "bond_order": 0.69, "charge": -0.88, "hydrogen_bonds_accepted": 1}, {"atoms": "Si2–O1", "group": "OH₂", "length_ang": 1.695, "bond_order": 0.62, "charge": -0.78, "hydrogen_bonds_accepted": 0, "angle_from_the_leaving_atom": 123}, {"atoms": "Si2–F3", "group": "F", "length_ang": 1.629, "bond_order": 0.6, "charge": -0.6, "hydrogen_bonds_accepted": 0, "angle_from_the_leaving_atom": 120}, {"atoms": "Si2–F4", "group": "F", "length_ang": 1.688, "bond_order": 0.53, "charge": -0.64, "hydrogen_bonds_accepted": 0, "angle_from_the_leaving_atom": 92}, {"atoms": "Si2–O9", "group": "O(P)", "length_ang": 1.768, "bond_order": 0.51, "charge": -0.99, "hydrogen_bonds_accepted": 0, "angle_from_the_leaving_atom": 90}], "other_changing_bonds": [{"atoms": "O1–H18", "length_ang": 1.189, "bond_order": 0.43}, {"atoms": "O12–H18", "length_ang": 1.225, "bond_order": 0.4}]}, {"point": "intermediate 2", "what": "an adduct", "molecules": "SiH₅PO₆F₂ + 3 H₂O", "free_energy_at_25_C_kJ_per_mol": {"ωB97M-V": 29.0, "PBE0-D3(BJ)": 28.9, "r²SCAN-D4": 24.4, "LC-ωPBE-D3(BJ)": 28.8, "ωB97M-V in C-PCM": 31.3}, "energy_without_thermal_terms_by_ωB97M-V_kJ_per_mol": -44.8, "note": "It's the same molecule as intermediate 3, but for its conformer and any protons away from the centre, with a like group named as the one that leaves. So no saddle need be crossed between them.", "centre": "Si2", "centre's_charge": 1.99, "centre's_neighbours": [{"atoms": "Si2–O5", "group": "OH, which leaves", "length_ang": 1.641, "bond_order": 0.76, "charge": -0.91, "hydrogen_bonds_accepted": 0}, {"atoms": "Si2–O1", "group": "OH₂", "length_ang": 1.864, "bond_order": 0.43, "charge": -0.71, "hydrogen_bonds_accepted": 0, "angle_from_the_leaving_atom": 87}, {"atoms": "Si2–F3", "group": "F", "length_ang": 1.625, "bond_order": 0.61, "charge": -0.59, "hydrogen_bonds_accepted": 0, "angle_from_the_leaving_atom": 124}, {"atoms": "Si2–F4", "group": "F", "length_ang": 1.692, "bond_order": 0.52, "charge": -0.61, "hydrogen_bonds_accepted": 1, "angle_from_the_leaving_atom": 95}, {"atoms": "Si2–O10", "group": "O(P)", "length_ang": 1.664, "bond_order": 0.63, "charge": -0.98, "hydrogen_bonds_accepted": 0, "angle_from_the_leaving_atom": 119}]}, {"point": "intermediate 3", "what": "an adduct", "molecules": "SiH₅PO₆F₂ + 3 H₂O", "free_energy_at_25_C_kJ_per_mol": {"ωB97M-V": 30.2, "PBE0-D3(BJ)": 30.1, "r²SCAN-D4": 25.5, "LC-ωPBE-D3(BJ)": 30.1, "ωB97M-V in C-PCM": 30.8}, "energy_without_thermal_terms_by_ωB97M-V_kJ_per_mol": -44.6, "note": "It's the same molecule as intermediate 2, but for its conformer and any protons away from the centre, with a like group named as the one that leaves. So no saddle need be crossed between them.", "centre": "Si2", "centre's_charge": 1.99, "centre's_neighbours": [{"atoms": "Si2–O5", "group": "OH₂, which leaves", "length_ang": 1.867, "bond_order": 0.42, "charge": -0.71, "hydrogen_bonds_accepted": 0}, {"atoms": "Si2–O1", "group": "OH", "length_ang": 1.644, "bond_order": 0.76, "charge": -0.91, "hydrogen_bonds_accepted": 0, "angle_from_the_leaving_atom": 86}, {"atoms": "Si2–F3", "group": "F", "length_ang": 1.692, "bond_order": 0.52, "charge": -0.61, "hydrogen_bonds_accepted": 1, "angle_from_the_leaving_atom": 177}, {"atoms": "Si2–F4", "group": "F", "length_ang": 1.62, "bond_order": 0.61, "charge": -0.59, "hydrogen_bonds_accepted": 0, "angle_from_the_leaving_atom": 86}, {"atoms": "Si2–O10", "group": "O(P)", "length_ang": 1.665, "bond_order": 0.63, "charge": -0.98, "hydrogen_bonds_accepted": 0, "angle_from_the_leaving_atom": 91}]}, {"point": "saddle 3", "what": "Between the two ends of its descents, Si2–O5 breaks.", "unstable_mode_per_cm": "155i", "that_mode_mostly_changes": ["Si2–O5"], "free_energy_at_25_C_kJ_per_mol": {"ωB97M-V": 34.5, "PBE0-D3(BJ)": 32.6, "r²SCAN-D4": 29.0, "LC-ωPBE-D3(BJ)": 36.5, "ωB97M-V in C-PCM": 30.4}, "energy_without_thermal_terms_by_ωB97M-V_kJ_per_mol": -30.4, "centre": "Si2", "centre's_charge": 2.03, "centre's_neighbours": [{"atoms": "Si2–O5", "group": "OH₂, which leaves", "length_ang": 2.321, "bond_order": 0.21, "charge": -0.74, "hydrogen_bonds_accepted": 0}, {"atoms": "Si2–O1", "group": "OH", "length_ang": 1.617, "bond_order": 0.8, "charge": -0.9, "hydrogen_bonds_accepted": 0, "angle_from_the_leaving_atom": 82}, {"atoms": "Si2–F3", "group": "F", "length_ang": 1.633, "bond_order": 0.57, "charge": -0.58, "hydrogen_bonds_accepted": 1, "angle_from_the_leaving_atom": 177}, {"atoms": "Si2–F4", "group": "F", "length_ang": 1.6, "bond_order": 0.64, "charge": -0.57, "hydrogen_bonds_accepted": 0, "angle_from_the_leaving_atom": 80}, {"atoms": "Si2–O10", "group": "O(P)", "length_ang": 1.631, "bond_order": 0.69, "charge": -0.98, "hydrogen_bonds_accepted": 0, "angle_from_the_leaving_atom": 85}], "other_imaginary_modes_counted_as_real_per_cm": ["9i"]}, {"point": "the products' complex", "molecules": "SiH₃PO₅F₂ + 4 H₂O", "free_energy_at_25_C_kJ_per_mol": {"ωB97M-V": 18.3, "PBE0-D3(BJ)": 9.3, "r²SCAN-D4": 7.4, "LC-ωPBE-D3(BJ)": 17.5, "ωB97M-V in C-PCM": 13.2}, "energy_without_thermal_terms_by_ωB97M-V_kJ_per_mol": -43.8, "centre": "Si2", "centre's_charge": 2.08, "centre's_neighbours": [{"atoms": "Si2–O5", "group": "OH₂, which leaves", "length_ang": 3.643, "bond_order": 0, "charge": -0.72, "hydrogen_bonds_accepted": 2}, {"atoms": "Si2–O1", "group": "OH", "length_ang": 1.591, "bond_order": 0.85, "charge": -0.93, "hydrogen_bonds_accepted": 0}, {"atoms": "Si2–F3", "group": "F", "length_ang": 1.595, "bond_order": 0.64, "charge": -0.57, "hydrogen_bonds_accepted": 0}, {"atoms": "Si2–F4", "group": "F", "length_ang": 1.591, "bond_order": 0.65, "charge": -0.57, "hydrogen_bonds_accepted": 0}, {"atoms": "Si2–O10", "group": "O(P)", "length_ang": 1.625, "bond_order": 0.7, "charge": -0.98, "hydrogen_bonds_accepted": 0}]}], "barrier": {"at_25_C_kJ_per_mol": {"ωB97M-V": 34.5, "PBE0-D3(BJ)": 34.5, "r²SCAN-D4": 29.0, "LC-ωPBE-D3(BJ)": 38.4, "ωB97M-V in C-PCM": 30.8}, "range_over_the_methods_kJ_per_mol": 9.4, "that_range_as_percent_of_ωB97M-V's_barrier": 27, "by_ωB97M-V_it_runs": "from the separate reactants to saddle 3", "its_parts_by_ωB97M-V_kJ_per_mol": {"energy_in_a_vacuum": -117.7, "the_continuum": 87.3, "zero_point_energy": 9.9, "thermal_enthalpy": -3.0, "minus_T_times_entropy": 58.0}, "the_same_rise_by_the_structures'_B3LYP-D4_kJ_per_mol": 26.9}, "rates": [{"celsius": 25, "barrier_by_ωB97M-V_kJ_per_mol": 34.5, "log10_of_the_rate_per_second_with_1_mol_per_L_of_etchant": {"ωB97M-V": 6.7, "PBE0-D3(BJ)": 6.7, "r²SCAN-D4": 7.7, "LC-ωPBE-D3(BJ)": 6.1, "ωB97M-V in C-PCM": 7.4}, "log10_of_the_dilute_rate_constant_from_the_separate_reactants_by_ωB97M-V_L_per_mol_s": 6.7}, {"celsius": 80, "barrier_by_ωB97M-V_kJ_per_mol": 45.3, "log10_of_the_rate_per_second_with_1_mol_per_L_of_etchant": {"ωB97M-V": 6.2, "PBE0-D3(BJ)": 6.0, "r²SCAN-D4": 6.9, "LC-ωPBE-D3(BJ)": 5.5, "ωB97M-V in C-PCM": 6.6}}, {"celsius": 160, "barrier_by_ωB97M-V_kJ_per_mol": 62.1, "log10_of_the_rate_per_second_with_1_mol_per_L_of_etchant": {"ωB97M-V": 5.5, "PBE0-D3(BJ)": 5.3, "r²SCAN-D4": 6.0, "LC-ωPBE-D3(BJ)": 4.9, "ωB97M-V in C-PCM": 5.9}}], "net_reaction": {"about": "That bond's reaction with the neutral reagent, between separate molecules in the continuum with no explicit water, each at 1 mol/L but for water, which is pure. Against eight measured equilibria, ωB97M-V's net reactions are 28 kJ/mol (109%) too favourable for the four in which HF replaces a borate's OH, and 6 (47%) off on average for the rest.", "smiles": "O=P(O)(O)O + O[Si](O)(F)F >> O + O=P(O)(O)O[Si](O)(F)F", "free_energy_at_25_C_kJ_per_mol": {"ωB97M-V": 21.8, "PBE0-D3(BJ)": 21.1, "r²SCAN-D4": 22.2, "LC-ωPBE-D3(BJ)": 19.9, "CCSD(T)": 19.3, "ωB97M-V in C-PCM": 22.7}, "energy_without_thermal_terms_by_ωB97M-V_kJ_per_mol": 3.2}, "other_saddles_or_held_points": {"about": "These are the structures' own B3LYP-D4 energies, with no thermal terms, above the reactants' complex. None is on the paths above.", "list": [{"between": ["intermediate 3", "intermediate 1"], "is_a_saddle": true, "energy_kJ_per_mol": 31.2, "changing_bonds_ang": ["O–H 1.22", "O–H 1.19"]}, {"between": ["the products' complex", "an adduct"], "is_a_saddle": true, "energy_kJ_per_mol": 48.1, "changing_bonds_ang": ["Si–O 2.53", "O–H 1.49", "O–H 1.04"]}, {"between": ["intermediate 1", "an adduct"], "is_a_saddle": true, "energy_kJ_per_mol": 48.2, "changing_bonds_ang": ["Si–O 2.74", "O–H 1.40", "O–H 1.07"]}]}, "starts_in_the_search": 10147, "series": ["Si–OH, with OH or F on the centre, in which what changes is the number of F groups on the centre", "Si(OH)F₂–OH with each etchant"], "structures_ang": {"the separate cluster": ["O 0.055 1.149 -0.983", "Si -0.096 0.006 0.135", "O 0.892 -1.186 -0.295", "F 0.244 0.556 1.598", "F -1.608 -0.497 0.266", "H -0.466 1.967 -0.954", "H 0.980 -1.995 0.233"], "the reactants' complex": ["O -0.632 1.710 1.417", "Si -1.258 2.580 0.214", "F -0.085 3.528 -0.325", "F -2.347 3.617 0.761", "O -1.945 1.744 -0.969", "O 1.143 -2.110 -1.125", "P 0.455 -0.862 -1.779", "O 0.583 -1.091 -3.334", "O 1.361 0.388 -1.579", "O -0.957 -0.681 -1.316", "O -1.288 -0.844 1.421", "O 2.009 0.769 0.856", "O 1.240 -1.862 1.466", "H -0.940 0.760 1.529", "H -1.598 0.828 -1.175", "H 1.198 -2.095 -0.110", "H -0.078 -1.693 -3.720", "H 1.653 0.572 -0.600", "H -1.334 -0.945 0.441", "H -2.135 -1.158 1.775", "H 1.933 -0.142 1.217", "H 1.216 1.226 1.207", "H 1.505 -2.594 2.044", "H 0.302 -1.643 1.684"], "saddle 1": ["O -2.524 -1.825 0.080", "Si -1.457 -1.736 1.335", "F -2.020 -2.993 2.223", "F -1.764 -0.584 2.414", "O 0.072 -2.235 1.193", "O 0.522 -0.255 -1.949", "P -0.767 0.351 -1.292", "O -2.009 -0.287 -2.007", "O -0.847 1.849 -1.694", "O -0.793 0.099 0.191", "O 2.140 -0.884 -0.022", "O 1.429 1.422 1.246", "O 1.109 3.220 -0.798", "H -3.151 -2.567 0.104", "H 0.772 -1.715 0.736", "H 1.230 -0.538 -1.279", "H -2.402 -0.978 -1.404", "H -0.046 2.429 -1.387", "H 3.032 -1.252 -0.112", "H 2.206 -0.056 0.510", "H 0.545 1.012 1.114", "H 1.487 1.651 2.186", "H 1.885 3.200 -1.379", "H 1.353 2.673 -0.009"], "intermediate 1": ["O 0.929 -1.974 0.156", "Si 1.465 -0.951 -1.051", "F 1.132 -1.353 -2.597", "F 2.957 -1.764 -1.146", "O 2.218 0.510 -0.755", "O -0.585 1.135 1.148", "P -1.001 0.934 -0.345", "O -2.494 0.531 -0.438", "O -0.913 2.303 -1.043", "O -0.133 -0.121 -1.009", "O -0.598 -1.214 2.243", "O 1.408 2.876 -1.812", "O -3.113 -1.387 1.117", "H 1.574 -2.658 0.394", "H 3.183 0.443 -0.688", "H -0.227 -1.410 3.117", "H -2.793 -0.245 0.184", "H 0.040 2.602 -1.369", "H 0.007 -1.619 1.569", "H 1.789 3.623 -1.324", "H -0.563 0.280 1.700", "H 1.853 2.065 -1.455", "H -3.834 -1.160 1.725", "H -2.302 -1.446 1.675"], "saddle 2": ["O 0.018 -0.312 1.710", "Si -0.695 -0.942 0.308", "F -2.297 -0.718 0.115", "F -0.976 -2.399 1.112", "O 0.189 -1.700 -0.890", "O -0.158 2.132 -2.474", "P 0.620 1.358 -1.354", "O 1.483 0.241 -2.075", "O -0.418 0.613 -0.487", "O 1.466 2.320 -0.590", "O -1.755 0.609 -3.864", "O 1.125 1.818 1.958", "O 0.281 -1.662 3.925", "H 0.108 -0.882 2.541", "H 0.335 -2.652 -0.783", "H -0.776 1.551 -3.031", "H 1.165 -0.667 -1.806", "H 0.539 0.749 1.841", "H -2.250 0.040 -3.253", "H -1.250 -0.007 -4.419", "H 1.309 2.123 1.013", "H 0.522 2.472 2.350", "H 1.130 -1.461 4.352", "H 0.287 -2.625 3.802"], "intermediate 2": ["O -0.179 -1.879 -0.375", "Si 0.717 -0.999 1.004", "F -0.590 -1.340 1.907", "F 1.463 -0.240 2.319", "O 1.953 -2.046 0.739", "O -1.631 1.388 -0.144", "P -0.139 1.498 -0.639", "O 0.024 1.368 -2.108", "O 0.352 2.874 -0.091", "O 0.685 0.429 0.149", "O -2.701 -0.995 -0.677", "O 0.681 -1.239 -2.726", "O 1.273 2.609 2.313", "H -1.148 -1.659 -0.460", "H 2.734 -1.910 1.297", "H -2.112 0.546 -0.394", "H 0.215 -1.725 -1.305", "H 0.684 2.840 0.876", "H -3.378 -1.295 -0.047", "H -3.080 -1.140 -1.560", "H 0.523 -0.268 -2.639", "H 1.636 -1.338 -2.862", "H 1.363 1.640 2.411", "H 0.657 2.880 3.012"], "intermediate 3": ["O -1.285 -0.435 -2.007", "Si -0.018 -1.121 -1.216", "F 1.076 -0.843 -2.476", "F 0.315 -2.706 -1.221", "O -1.244 -1.502 0.140", "O -0.167 1.882 0.591", "P 1.042 0.912 0.875", "O 1.125 0.435 2.277", "O 2.300 1.721 0.431", "O 0.932 -0.270 -0.145", "O -0.062 -2.059 2.376", "O -2.549 0.716 0.917", "O 2.736 1.436 -2.100", "H -1.073 -0.049 -2.870", "H -1.842 -0.742 0.384", "H -1.079 1.523 0.795", "H 0.391 -1.190 2.498", "H 2.492 1.679 -0.573", "H -0.827 -1.808 1.020", "H -0.669 -2.145 3.127", "H -3.253 1.072 0.349", "H -2.927 0.676 1.811", "H 2.193 0.657 -2.339", "H 2.393 2.162 -2.645"], "saddle 3": ["O 2.946 -0.908 0.217", "Si 2.056 0.343 -0.291", "F 1.640 -0.245 -1.756", "F 2.785 1.674 -0.800", "O 2.762 1.227 1.736", "O -0.833 -0.839 1.806", "P -0.398 0.636 1.563", "O 0.278 1.203 2.755", "O -1.610 1.495 1.109", "O 0.555 0.601 0.292", "O -1.067 -0.836 -2.332", "O -1.780 -2.234 -0.101", "O -2.666 1.050 -1.154", "H 3.377 -0.810 1.081", "H 3.154 2.109 1.641", "H -1.215 -1.388 1.016", "H 1.968 1.342 2.315", "H -2.048 1.282 0.192", "H -1.240 -1.148 -3.234", "H -0.114 -0.630 -2.295", "H -1.510 -1.827 -0.962", "H -1.387 -3.121 -0.096", "H -3.538 0.635 -1.059", "H -2.114 0.389 -1.641"], "the products' complex": ["O -0.676 -2.563 -0.113", "Si -0.718 -1.581 -1.364", "F -2.162 -0.934 -1.564", "F -0.460 -2.412 -2.695", "O 0.349 -1.643 2.119", "O 2.451 0.479 -0.226", "P 0.937 0.772 -0.389", "O 0.142 0.786 0.873", "O 0.904 2.072 -1.227", "O 0.376 -0.380 -1.350", "O -2.440 1.746 0.555", "O -1.408 3.017 -1.596", "O 2.956 -1.568 1.210", "H -0.326 -2.279 0.788", "H 0.207 -0.684 1.937", "H 2.686 -0.358 0.338", "H -0.043 -1.834 2.985", "H -0.044 2.471 -1.413", "H -1.559 1.380 0.799", "H -2.681 2.341 1.281", "H -1.811 2.672 -2.409", "H -1.913 2.600 -0.846", "H 3.147 -2.353 0.671", "H 2.085 -1.748 1.637"]}, "run_times": ["search by a learned potential (OrbMol-v2) plus a model of solvation (24 atoms): 940 s on 32 vCPUs (AMD EPYC).", "convergence of saddles, with the descents to their ends, by B3LYP-D4 in C-PCM water, in PySCF, 6 runs (24 atoms): 366 to 712 s each on 8 vCPUs (AMD EPYC, Intel Xeon).", "relaxation of the lowest candidates by B3LYP-D4 in C-PCM water, in PySCF, 5 runs (24 atoms): 210 to 514 s each on 8 vCPUs (AMD EPYC, Intel Xeon).", "vibrations by B3LYP-D4 in C-PCM water, in PySCF, 10 runs (12 to 24 atoms): 139 to 961 s each on 16 vCPUs (AMD EPYC, Intel Xeon).", "def2-TZVPD single points in PySCF, in four functionals in SMD water, and in ωB97M-V also in C-PCM and a vacuum, 15 runs (3 to 24 atoms): 18 to 1,371 s each on 4 vCPUs (AMD EPYC, Intel Xeon).", "search by a learned potential (OrbMol-v2) plus a model of solvation, 3 runs (3 to 8 atoms): 10 to 161 s each on 4 vCPUs (AMD EPYC).", "relaxation of the lowest candidates by B3LYP-D4 in C-PCM water, in PySCF, 5 runs (3 to 17 atoms): 17 to 276 s each on 4 vCPUs (AMD EPYC).", "vibrations by B3LYP-D4 in C-PCM water, in PySCF, 3 runs (3 to 8 atoms): 7 to 79 s each on 4 vCPUs (AMD EPYC).", "search by a learned potential (OrbMol-v2) plus a model of solvation, 2 runs (12 to 17 atoms): 117 to 428 s each on 16 vCPUs (AMD EPYC, Intel Xeon)."]}